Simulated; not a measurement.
{"formula": "Hf2NbRu5B2", "space_group": "P4/mbm", "property": "orbital make-up of the electronic states", "method": {"name": "r²SCAN, with Löwdin's projections of the states", "program": "our DFT code", "known_error": "In our tests on 61 crystals, our DFT code and VASP agreed within 0.05 eV on a centre and 1 point on a share nine times in ten, but another choice of orbitals often changes a share by 10 to 60% of itself, and typically moves a centre by 0.1 eV, or by 0.3 for an early metal's d and 0.7 for a metal's p."}, "notes": ["Our DFT code projects the states on free atoms' orbitals, made orthogonal by Löwdin's method, and our own script averages over energy, so counts and shares are approximate.", "A shell's centre is the mean energy of the middle 80% of its filled states, over all its element's atoms, and its marks are the means around their 10% and 90% points. Its count includes its share of the bonds, so a formally empty shell has one too.", "Energies are from the Fermi level, and states are counted down to −12 eV, or −17 for Hf 5d, Nb 4d and B 2p. A shell may have gaps between its marks, so its centre is a mean and needn't be a level. Weight in a distant band can pull a mark far out, and the centre too.", "Densities of states are of both spins, and are converged to about 5%, except beside narrow peaks and in dips. Those at the Fermi level are averaged over about 0.1 eV, so beside a steep edge they take in its tail.", "The rest of the states lies in shells that aren't named, such as most elements' outer s, or in no orbital, as between the atoms. Most metals' empty p shells aren't projected on, so their neighbours' counts and shares take in part of that weight.", "These states are calculated without spin–orbit coupling, which would split Hf 5d."], "structure": {"cell": {"a": 9.407, "c": 3.087}, "sites": [["Hf", "4g", 0.1756, 0.6756, 0], ["Nb", "2a", 0, 0, 0], ["Ru", "2c", 0, 0.5, 0.5], ["Ru", "8j", 0.0706, 0.2178, 0.5], ["B", "4g", 0.3788, 0.8788, 0]], "relaxed_in": "r²SCAN", "starting_structure": "a calculated one from the Alexandria database"}, "values": {"filled_shells": {"Hf 5d": {"electrons_per_atom": 2.8, "centre_eV": -2.64, "lower_mark_eV": -5.6, "upper_mark_eV": -0.6}, "Nb 4d": {"electrons_per_atom": 4.0, "centre_eV": -2.91, "lower_mark_eV": -4.8, "upper_mark_eV": -1.0}, "Ru 4d": {"electrons_per_atom": 7.2, "centre_eV": -2.71, "lower_mark_eV": -5.2, "upper_mark_eV": -0.8}, "B 2p": {"electrons_per_atom": 2.4, "centre_eV": -4.13, "lower_mark_eV": -6.0, "upper_mark_eV": -1.2}}, "states_at_the_fermi_level_per_eV_per_atom": 0.29, "mean_states_per_eV_per_atom_in_ranges_from_the_fermi_level": {"−1.5 to 0 eV": 0.89, "−0.3 to 0 eV": 0.52, "0 to 0.3 eV": 0.19, "0 to 1.5 eV": 0.3}, "shares_at_the_fermi_level_percent": {"Ru 4d": 48, "Hf 5d": 16, "B 2p": 9, "Nb 4d": 7, "the rest": 19}, "states_at_the_fermi_level_per_eV_per_atom_of_its_element": {"Hf 5d": 0.24, "Nb 4d": 0.19, "Ru 4d": 0.28, "B 2p": 0.14}}, "ground_state": {"method": "r²SCAN", "program": "our DFT code", "energy_above_hull_meV_per_atom": 0, "magnetic_order": "none"}, "notes_on_the_results": {"notes": ["Within 1.5 eV of the Fermi level the density of states, per eV and atom and averaged over about 0.1 eV, is highest (1.20) at the lower end of that range. Within 1.5 eV of the Fermi level it is lowest (0.11) at +0.70 eV."]}, "run_times": {"this_property": ["Our DFT code, r²SCAN single point with density of states (20 atoms, 192 k-points, 1,029-point k-mesh for the density of states): 38 s on 16 vCPUs (AMD EPYC)."]}}